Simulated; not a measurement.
{"formula": "Sr2GaSiP", "space_group": "P2_1/m", "property": "point defect", "of": {"defect": "Sn on Ga's site"}, "method": {"name": "DD-RSH-CAM supercell at one k-point, with the atoms held where r²SCAN+rVV10 left them after a search in PBEsol, and corrected for its size", "program": "VASP 6.6.1, with our DFT code for the band gap and the permittivities, and pydefect 0.10.1 for the correction", "known_error": "Seventeen donors' levels were 0.19 eV from measured ones on average, but the six deeper than 0.1 eV were 0.4 off and the worst 1.7."}, "notes": ["Charges from +1 to −1 were calculated, in a supercell of 50 atoms whose images lie 10.9 Å apart. There, at one mean-value k-point, away from Γ, VASP relaxed ten defect structures with PBEsol, and then, with r²SCAN+rVV10, the best at each charge that the defect held. A relaxation stops, often at its first step in the second functional, once it is predicted to gain under 4 meV more in the first or 8 meV in the second, and that gain is counted. One that runs out of steps may have up to 50 meV left. The size correction (after Kumagai and Oba) uses a static permittivity of 17 to 26 by axis.", "Only the nearest neighbours are listed, so longer bonds may be left out."], "caution": "Some of these results are doubtful; see the notes after them.", "structure": {"cell": {"a": 7.446, "b": 4.199, "c": 9.317, "beta": 107.5}, "sites": [["Sr", "2e", 0.1842, 0.25, 0.4029], ["Sr", "2e", 0.231, 0.25, 0.964], ["Ga", "2e", 0.5024, 0.25, 0.7344], ["Si", "2e", 0.68, 0.25, 0.3004], ["P", "2e", 0.823, 0.25, 0.8232]], "relaxed_in": "r²SCAN+rVV10", "starting_structure": "a calculated one from the Alexandria database"}, "values": {"host_band_gap_eV": 0.42, "stable_charges": [1, 0], "further_charges_may_be_stable": true, "transition_levels": [{"charges": "+1/0", "above_valence_band_eV": null, "below_conduction_band_eV": null}]}, "ground_state": {"method": "r²SCAN+rVV10", "program": "our DFT code", "energy_above_hull_meV_per_atom": 102, "magnetic_order": "none"}, "notes_on_the_results": {"notes": ["VASP then ran DD-RSH-CAM on three of the defect's structures and on the perfect cell, with the atoms held. Those are the states that were stable in r²SCAN or might become so, and the hybrid hasn't tested any other charge. The valence-band top is the perfect cell's highest level, moved by r²SCAN's step from its k-point to the true top, and the gap of 0.4 eV is DD-RSH-CAM's by our DFT code. DD-RSH-CAM's share of exact exchange falls from 100% at short range to 8% at long range, which is the inverse of the crystal's electronic permittivity, and is half way between at 0.4 Å.", "A carrier is widely spread in the hybrid. In so small a cell its exchange with itself and the size correction then make its level too deep, so that isn't settled.", "As the Fermi level rises through the gap, the defect's charge goes from +1 to 0. (+1/0) isn't settled, and came out 0.22 eV above the valence-band top and 0.20 eV below the conduction-band bottom. No negative state was found to be stable in the gap (though the crossing (0/−1) lies only 0.04 eV inside the conduction band).", "Counting from the valence-band top, the study from r²SCAN+rVV10's energies, in HSE06's gap of 0.4 eV, has (+1/0) at 0.28 eV. That puts (+1/0) 0.16 eV below HSE06's conduction-band bottom.", "At a charge of +1, it has 1 P at 2.41 Å and 2 Si at 2.58 Å, where Ga had 1 P at 2.28 Å and 2 Si at 2.47 Å. At a charge of 0, with one unpaired electron and 35% of the atoms' spin on one Sn, it has 1 P at 2.43 Å and 2 Si at 2.60 Å, where Ga had 1 P at 2.28 Å and 2 Si at 2.47 Å.", "At a charge of 0 a carrier has a wide orbital, which in so small a cell gains up to 0.13 eV too much by exchange with itself, so it may be bound that much less.", "At a charge of −1 the extra electrons spread widely from each of the search's usual starting structures that settled in PBEsol, whose conduction band lies too low. So four distorted starting structures were relaxed again at a k-point where that band lies 0.25 eV higher. None gave a settled structure with those electrons localised in the gap. A DX centre isn't ruled out.", "The remaining notes are on the crystal's structure and ground state.", "In r²SCAN+rVV10, a gap as narrow as this crystal's is often half the real one, or less."]}, "run_times": {"this_property": ["Our DFT code, r²SCAN DFPT permittivity and Born charges with their ground state (10 atoms, 144 k-points, further k-points of its own for the field's response): 2.9 min on 16 vCPUs (Intel Xeon).", "Our DFT code, RPA@r²SCAN dielectric matrix at one q-point with its ground state (10 atoms, 2 k-points, 1,159 empty bands, 150 eV screening cutoff): 27 s on 16 vCPUs (Intel Xeon).", "Our DFT code, DD-RSH-CAM single point (10 atoms, 70 k-points): 4.1 min on 16 vCPUs (Intel Xeon).", "Our DFT code, DD-RSH-CAM's screened stand-in single point with band energies, 4 runs (10 atoms, 70 k-points): from 3.9 min (bands at 3 k-points) to 11 min (bands at 14 k-points) on 16 vCPUs (Intel Xeon), summing to 26 min.", "Our DFT code, r²SCAN single point, 2 runs (10 atoms): 6 s (36 k-points) and 14 s (144 k-points) on 4 vCPUs (AMD EPYC).", "Our DFT code, r²SCAN single point with band energies (10 atoms, 90 k-points, bands at 157 k-points): 9 s on 16 vCPUs (AMD EPYC).", "Our DFT code, r²SCAN single point with band energies, 2 runs (10 atoms): 15 s (90 k-points, bands at 35 k-points) and 36 s (72 k-points, bands at 4 k-points) on 4 vCPUs.", "Our DFT code, HSE06 single point with band energies, 4 runs (10 atoms, 70 k-points): from 1.9 min (bands at 4 k-points) to 9.0 min (bands at 8 k-points) on 16 vCPUs, summing to 18 min.", "Our DFT code, r²SCAN DFPT Γ-point phonons, permittivity and Born charges with their ground state (10 atoms, 144 k-points, further k-points of its own for the field's response): 3.4 min on 16 vCPUs (AMD EPYC).", "pydefect, finite-size charge corrections, 12 runs: 2 to 3 s each on 4 vCPUs (AMD EPYC), summing to 25 s.", "Its runs, timed or not, include those on the perfect crystal, and the semilocal search for the defect's structures."]}}